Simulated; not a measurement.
{"formula": "SrAgAl3", "space_group": "I4mm", "property": "Bader charges", "method": {"name": "r²SCAN, with Bader's analysis of the density", "program": "our DFT code", "known_error": "In our tests on over 100 crystals, our DFT code's and VASP's mean charges of an element differed by 0.01 e in the median, and by about 0.3 e at most, in perchlorates, where our DFT code's match a calculation with all the electrons."}, "notes": ["Sites are numbered by element in the order of the structure's list, and are given only where an element's atoms differ by 0.05 e or more.", "A Bader charge is not an oxidation state: in a salt it's usually smaller, and in an alloy it also counts how the atoms share the space.", "Our own script averages the atoms' charges, and gives any maximum of the density on a bond between two like atoms of a non-metal or metalloid to those atoms.", "Electrons between the atoms, as in an electride, count as an atom's unless the density has a maximum there."], "values": {"mean_charges_e": {"Sr": 1.35, "Ag": -1.81, "Al": 0.15}, "charges_of_unlike_sites_e": {"Al1": -0.35, "Al2": 0.41}, "mean_basin_volumes_Å3": {"Sr": 19.3, "Ag": 31.0, "Al": 19.6}}, "structure": {"cell": {"a": 4.326, "c": 11.644}, "sites": [["Sr", "2a", 0, 0, 0], ["Ag", "2a", 0, 0, 0.3854], ["Al", "2a", 0, 0, 0.6129], ["Al", "4b", 0, 0.5, 0.2515]], "relaxed_in": "r²SCAN", "starting_structure": "a calculated one from the Materials Project"}, "ground_state": {"method": "r²SCAN", "program": "our DFT code", "energy_above_hull_meV_per_atom": 0, "magnetic_order": "none"}, "run_times": {"this_property": ["Our DFT code, r²SCAN single point with Bader charges (5 atoms, 864 k-points): 15 s on 4 vCPUs (AMD EPYC)."]}}